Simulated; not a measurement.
{"formula": "Y2Fe6Ge3", "space_group": "P-62m", "property": "altermagnetism and spin splitting", "method": {"name": "r²SCAN", "program": "dft", "known_error": "Its classing of a given order agreed with a second analysis for all 137 antiferromagnets in our tests, so it is as sure as the calculated order and structure."}, "notes": ["These values belong to the calculated collinear order, which may well not be the real one, and another order would have others.", "The remaining notes are on the crystal's structure and ground state.", "r²SCAN puts the magnetic metals Cr, Fe and Co too low in energy beside many of their compounds, so one that has been made can seem unstable, most of all where that element is among its competing phases.", "r²SCAN can give a metal moments that are too large, or that the real one lacks, and can choose the wrong order."], "caution": "The crystal's structure or ground state is in some doubt; see the notes after the results.", "structure": {"cell": {"a": 7.138, "c": 4.03}, "sites": [["Y", "2c", "1/3", "2/3", 0], ["Fe", "3f", 0.1898, 0, 0], ["Fe", "3g", 0.7597, 0, 0.5], ["Ge", "3g", 0.3997, 0, 0.5]], "relaxed_in": "r²SCAN", "starting_structure": "a calculated one from the Alexandria database"}, "values": {"is_altermagnet": false, "largest_spin_moment_within_a_sphere_μB": 2.84}, "ground_state": {"method": "r²SCAN", "program": "dft", "energy_above_hull_meV_per_atom": 111, "magnetic_order": "antiferromagnetic"}, "notes_on_the_results": {"notes": ["In the calculated order, spins are parallel out to 4.03 Å, and opposed in 2/3 of the Fe1–Fe2 pairs at 4.54 Å and in none of the Fe1–Fe1 pairs at 4.66 Å. An element's sites are numbered as they come in the structure. The real crystal's pattern can be another.", "It isn't an altermagnet, since a translation takes one spin's atoms to the other's, which makes the two spins' bands the same at every k-point. None of the orders that were searched is one.", "The remaining notes are on the crystal's structure and ground state.", "In its magnetic order, a distortion strains the crystal by up to 0.5% and shifts atoms by up to 0.08 Å, which is averaged out in the structure that is given."]}}